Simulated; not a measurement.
{"formula": "CrF5", "space_group": "C2/c", "property": "relaxed structure and formation energy", "method": {"name": "r²SCAN+U+rVV10 (U = 1 eV on Cr)", "program": "dft", "known_error": "On oxides and halides with a U in our tests, it missed measured formation enthalpies by 0.03 eV per atom and volumes by 2% on average; but in 131 F-rich crystals, r²SCAN+rVV10, mostly without a U, made every volume smaller than the measured one, by 6% on average. Its competing phases and elements may have used any of our builds. Put on one zero, their energies agreed within 0.13 meV per atom in nine of ten, but about one magnetic run in fifty ended in another state."}, "notes": ["The hull is built from a list of measured and predicted phases of these elements, in the same method. Most of those were relaxed by a learned potential and then loosely by DFT, which in a few left the potential's cell as it was.", "The energies of the metals with a U, and of O₂, F₂ and Cl₂, each have a shift that is fitted to measured formation enthalpies.", "In our tests on fluorides of Cr and Co, the method favoured the metal's higher valence by about 0.2 eV per metal atom, which bears on the energy above the hull.", "A label such as F1 counts that element's sites, in the structure's order.", "The formation energy is relative to Cr's fitted energy and F₂'s fitted energy.", "In our tests on five chlorides and bromides, the gap in r²SCAN with a U was up to 1.5 eV too narrow. We have tested no fluoride, whose gap may be several eV too narrow.", "r²SCAN+U+rVV10 can choose the wrong magnetic order, or give one to a crystal that really has none."], "caution": "Some of these results are doubtful; see the notes after them.", "structure": {"cell": {"a": 4.994, "b": 8.975, "c": 6.844, "beta": 109.12}, "sites": [["Cr", "4c", 0.25, 0.25, 0], ["F", "4e", 0, 0.6723, 0.25], ["F", "8f", 0.0254, 0.1551, 0.4561], ["F", "8f", 0.1781, 0.4, 0.1317]], "relaxed_in": "r²SCAN+U+rVV10 (U = 1 eV on Cr)", "before_relaxation": {"source": "a calculated one from the Materials Project", "space_group": "P2_1/c", "cell": {"a": 5.348, "b": 9.77, "c": 7.393, "beta": 110.12}, "sites": [["Cr", "4e", 0.1184, 0.2483, 0.4034], ["F", "4e", 0.1091, 0.6159, 0.1983], ["F", "4e", 0.1171, 0.1952, 0.6536], ["F", "4e", 0.1519, 0.6406, 0.6259], ["F", "4e", 0.348, 0.1216, 0.0075], ["F", "4e", 0.3862, 0.136, 0.4304]]}}, "values": {"formation_energy_eV_per_atom": -2.23, "energy_above_hull_meV_per_atom": 57, "band_gap_eV": 0.62, "gap_is_direct": false, "least_direct_gap_eV": 0.78, "density_g_per_cm3": 3.37, "volume_Å3_per_atom": 12.08, "magnetic_order": "ferromagnetic", "kind_of_order_is_decided_in_this_method": false, "net_moment_μB_per_formula_unit": 1.0, "dimensions_of_bonding": 1, "is_polar": false, "nearest_neighbours_Å": {"Cr–F": 1.72}, "neighbours": {"Cr": "6 F (2 at 1.72, 2 at 1.73 and 2 at 1.89 Å) [CrF₆ octahedron]", "F1": "2 Cr at 1.89 Å (137° apart)", "F2": "1 Cr at 1.73 Å", "F3": "1 Cr at 1.72 Å"}, "shortest_distances_of_other_pairs_Å": {"Cr–Cr": 3.51}, "lowest_mixture_of_other_formulas": [{"formula": "CrF6", "space_group": "R-3", "share_of_atoms": 0.583, "formation_energy_eV_per_atom": -2.011, "structure_is_from": "the Materials Project"}, {"formula": "CrF4", "space_group": "C2/c", "share_of_atoms": 0.417, "formation_energy_eV_per_atom": -2.605, "structure_is_from": "the Materials Project"}], "energy_above_that_mixture_meV_per_atom": 28}, "measured": ["Measured on CrF5 (Pbcm): formation enthalpy -1244 kJ/mol (give or take 0.021, at 298 K, from gas-phase and heterogeneous equilibria)."], "notes_on_the_results": {"notes": ["DFT reaches this structure both by itself and after a learned potential has taken the relaxation's first steps. No distortion of lower symmetry was looked for, except any that an order of spins or orbitals brings, so the crystal may be unstable against one.", "The crystal's relaxation began in space group P2_1/c with 24 atoms in the primitive cell, and ended within 0.03 Å of the higher symmetry of space group C2/c.", "Through its 6 F, Cr shares corners with 2 Cr (Cr–F–Cr 137°).", "The strongest bonds, judged by their lengths, form chains, and the shortest contact between those is F–F at 2.72 Å.", "The crystal lies 57 meV per atom above another structure of this formula, one from the Materials Project in space group Pbcm. That structure has a formation energy of −2.287 eV per atom and 12.8 Å³ per atom, and is listed with 24 atoms in its primitive cell. On its own mesh of k-points, that structure's gap is 1.1 eV in r²SCAN+U+rVV10 (a full calculation may find another magnetic order, and a gap that differs by about 1 eV). The Materials Project or the COD lists a sample in that space group.", "The magnetic order is undecided, since the lowest states are too close to rank with confidence.", "The gap depends on the order: in r²SCAN+U+rVV10 and on the same k-points, another state, with opposed spins and no net moment, has a gap that is 0.08 eV wider.", "Occupations of the d shells' natural orbitals, out of 1 for each spin, with U = 1 eV on Cr: Cr, majority 0.96, 0.42, 0.39, 0.37, 0.32 and minority 0.38, 0.32, 0.30, 0.29, 0.21.", "The electrons with a U may settle in several states, and this is the lowest that a search found in this cell.", "The band gap is indirect, from the zone-boundary point k = (0, 1, 0) to Γ. Both edges of the gap belong to the majority spin. The least direct gap within one spin lies at a point near k = (0, 0.6, 0). Here k is in the reciprocal axes of the conventional cell."]}, "run_times": {"relaxation_and_ground_state": ["The learned potential PET-OMat, first guess at the structure, which DFT may not use (24 atoms): 12 s on 4 vCPUs (Intel Xeon).", "r²SCAN+U+rVV10 single point, 34 runs: from 6 s (12 atoms, 320 k-points, spin-polarised) to 67 s (48 atoms, 36 k-points, spin-polarised, light settings) on 16 vCPUs, summing to 13 min.", "r²SCAN+U+rVV10 single point, 2 runs (24 atoms, 20 k-points, spin-polarised, light settings): 9 to 10 s each on 4 vCPUs (AMD EPYC).", "r²SCAN+U+rVV10 search for the lowest filling of the orbitals, 3 runs (24 atoms, spin-polarised, light settings): from 15 s (12 k-points) to 4.2 min (8 k-points) on 4 vCPUs (AMD EPYC), summing to 8.5 min.", "r²SCAN+U+rVV10 relaxation, 17 runs (spin-polarised): from 16 s (24 atoms, 40 k-points, 2 steps) to 2.3 min (48 atoms, 80 k-points, 2 steps) on 16 vCPUs, summing to 18 min.", "r²SCAN+U+rVV10 single point with band energies, 2 runs (12 atoms, 320 k-points, spin-polarised): 7 s (bands at 28 k-points) and 16 s (bands at 244 k-points) on 16 vCPUs.", "Together these used 9.0 vCPU-hours."]}}